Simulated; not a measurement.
{"subject": "A step of wet etching: the Si–Si bond of Si(AsH₂)(SiH₃)(OH)–SiH₃, attacked in water by HF₂⁻, with 3 further water molecules", "context": "The cluster is a free molecule that stands for one site of silicon with arsenic, with no lattice to hold it. The etchant is met in buffered and dilute HF. Clusters and etchants are crossed systematically, so this needn't be a workable etch, and one step's rate isn't a film's etch rate.", "cluster_smiles": "O[Si:1]([SiH3])([AsH2])[SiH3:2]", "etchant_smiles": "[F-:3].F", "numbered_atoms": "1 is the centre, 2 leaves it, and 3 or an atom like it attacks. Protons on N, O, S and halogens are free to move, so the names are of the starting forms.", "total_charge": -1, "method": {"search": "A learned potential (OrbMol-v2), with a correction for the solvent that we fitted to DFT, searched at random for the complexes, intermediates and saddles, with protons passing directly or by way of the other molecules. It kept only paths on which the named etchant breaks the named bond, though a water may bind the centre too, and which leave the cluster's other bonds whole. So an attack by another of the molecules, on another bond or on a capping group may be faster. Most of that search ran on a quicker network that we taught to copy the potential, which then refined the lowest. All structures are closed shells, so no path by way of radicals, or of the solid's own electrons and holes, was searched.", "structures_and_vibrations": "B3LYP-D4 in PySCF, in a C-PCM continuum of water with SMD's radii (but at least 2 Å for metals), then converged the lowest candidates, followed each saddle downhill to both its ends by relaxations in short steps, and gave the vibrations, by differences of its forces. Its basis is def2-SVP on H to F, and def2-TZVP on heavier atoms without the main groups' f functions, with diffuse functions on N, chalcogens and halogens. Every structure, vibration and energy here is from DFT or beyond. ", "energies": "Final energies are single points by PySCF, in the def2-TZVPD basis with density fitting, in SMD's continuum of water at 25 °C, with SMD18's radii for Br and I and at least 2 Å for each metal. Elements past Kr have def2's scalar-relativistic core potentials, and there is no other relativity, no spin–orbit coupling and no counterpoise correction. The second continuum is C-PCM, with 1.2 times the van der Waals radii (1.32 Å for H, and at least 2.4 Å for metals) and no surface tensions. The values in a vacuum are on the same structures. There most ions with two or more negative charges don't bind their last electrons, which only the basis holds in. CCSD(T) is a composite estimate of its basis limit in a vacuum, with ωB97M-V's solvation energy added: Hartree–Fock in quadruple zeta, MP2's correlation extrapolated from triple and quadruple zeta (both by PySCF), and Psi4's DLPNO-CCSD(T) less its local MP2 in triple zeta, with its normal cut-offs, but for a tight one on pairs and looser ones on triples. The bases are jun-cc-pV(n+d)Z for H, B to F and Al to Cl, cc-pwCVnZ for the d block, and aug-cc-pwCVnZ less its highest diffuse shell for the heavier p block, with core potentials from Cu on. The d block's outer cores and the heavier p block's d shells are correlated, and other cores are frozen. On 14 small reactions of ours, the local approximation was 0.014 eV (0.6% of their mean size) from canonical CCSD(T) on average, and at most 0.04 eV (3%), and bound every complex a little too weakly.", "charges_and_bond_orders": "Charges, Wiberg's bond orders (both in intrinsic atomic orbitals) and frontier levels are ωB97M-V's in SMD. Atoms are numbered by their lines in that point's own structure, and angles are in degrees.", "free_energies": "A free energy adds to each method's energy the zero-point and thermal terms of a rigid rotor and harmonic oscillator, with Grimme's free-rotor entropy for soft modes, at 1 mol/L. Each state is the lowest arrangement that was found for it, with no symmetry number or entropy of conformers, so values are for one bond. Changes of conformer and of hydrogen bonds, the moves of protons away from an intermediate's centre or within the reactants' and products' complexes, and a metal's uptake of water are all taken to be fast.", "barriers_and_rates": "The barrier is the largest rise in free energy along the path, from the separate reactants, their complex, or any intermediate that is reached before that rise's top. B3LYP-D4, with estimated thermal terms, judges which minima off the path are so reached. But where such a minimum seemed deep enough to raise the barrier, and its way in lay within about 30 kJ/mol of that top, ωB97M-V at 25 °C settles it for all methods. Every method's barrier is along the path that is lowest by ωB97M-V, which needn't be its own lowest. Rates are Eyring's, with no tunnelling or recrossing. The continuum is that of pure water at 25 °C at every temperature, which is a rough stand-in for a hot or concentrated bath, and its own entropy is counted in the energy. Bringing molecules together costs a gas's entropy here, so a barrier from the separate reactants probably grows too fast with temperature, by roughly 15 kJ/mol in 100 K, and these rates give no reliable activation energy."}, "known_errors": "These calculations missed their check against measurements, in every method. On 31 measured rates of molecules in water, ωB97M-V's barriers are 13 kJ/mol (17%) off on average, which is over a hundredfold in rate. It orders 49 of 53 clearly different pairs of molecules' rates rightly, but its differences are about as far off as the measured ones are large. Against 19 etch rates of Si, Ge and their compounds, each taken as one site's barrier, it's 27 kJ/mol (30%) off, and orders only 16 of 21 clear pairs rightly, so it doesn't predict selectivities. Its 22 activation energies are 30 kJ/mol (51%) too low on average. No molecule tested an oxidation, fluoride's attack on Si, or any bond of Si or Ge but Si–O, and nothing tested HfO₂, ZrO₂, a low-k film or any III–V compound but AlN. For Si–Si and Si–H bonds, ωB97M-V's barriers are 4 kJ/mol (5%) off on average against five etch rates of silicon, in baths with no oxidant. In our own tests, three new searches in place of the one, with an earlier and less thorough way of following them up, moved 102 barriers by 4 kJ/mol (6%) on average, 13 of them by over 10, and by at most 26. Converging and vibrating the structures again in a triple-zeta basis on every atom moved 21 smaller cases' barriers by 1.2 kJ/mol (1.4%) on average, and by at most 4. The forces leave out the grid's response. Adding it, on a finer grid, moved 34 structures' free energies by 0.3 kJ/mol on average (0.4% of a typical barrier), and by at most 3.", "separate_reactants": {"about": "The zero of every level is the cluster alone at 1 mol/L, and the etchant together with its waters at 1 mol/L, each in the continuum. The etchant's waters are arranged as in a further search, for forms with fewer hydrogen bonds, whose softer vibrations lower the free energy. ", "cluster": {"centre": "Si2", "centre's_charge": 0.63, "centre's_neighbours": [{"atoms": "Si2–Si4", "group": "SiH₃, which leaves", "length_ang": 2.354, "bond_order": 0.95, "charge": 0.35}, {"atoms": "Si2–O1", "group": "OH", "length_ang": 1.679, "bond_order": 0.74, "charge": -0.9, "hydrogen_bonds_accepted": 0, "angle_from_the_leaving_atom": 111}, {"atoms": "Si2–Si3", "group": "SiH₃", "length_ang": 2.343, "bond_order": 0.96, "charge": 0.38, "angle_from_the_leaving_atom": 112}, {"atoms": "Si2–As5", "group": "AsH₂", "length_ang": 2.394, "bond_order": 0.95, "charge": -0.07, "angle_from_the_leaving_atom": 107}], "highest_filled_eV": -8.806, "lowest_empty_eV": 0.796}, "etchant_with_its_waters": {"molecules": "HF₂⁻ + 3 H₂O", "highest_filled_eV": -11.33, "imaginary_modes_counted_as_real_per_cm": ["52i"]}}, "mechanism": "associative: the centre takes a new group, and the bond breaks afterwards", "lowest_path_found": [{"point": "the reactants' complex", "molecules": "AsSi₃H₉O + HF₂⁻ + 3 H₂O", "free_energy_at_25_C_kJ_per_mol": {"ωB97M-V": 28.9, "PBE0-D3(BJ)": 24.3, "r²SCAN-D4": 20.3, "LC-ωPBE-D3(BJ)": 32.5, "ωB97M-V in C-PCM": 27.0}, "energy_without_thermal_terms_by_ωB97M-V_kJ_per_mol": -46.0, "centre": "Si2", "centre's_charge": 0.62, "centre's_neighbours": [{"atoms": "Si2–Si5", "group": "SiH₃, which leaves", "length_ang": 2.349, "bond_order": 0.95, "charge": 0.36}, {"atoms": "Si2–O1", "group": "OH", "length_ang": 1.669, "bond_order": 0.75, "charge": -0.9, "hydrogen_bonds_accepted": 1, "angle_from_the_leaving_atom": 111}, {"atoms": "Si2–Si3", "group": "SiH₃", "length_ang": 2.346, "bond_order": 0.97, "charge": 0.38, "angle_from_the_leaving_atom": 112}, {"atoms": "Si2–As4", "group": "AsH₂", "length_ang": 2.396, "bond_order": 0.94, "charge": -0.08, "angle_from_the_leaving_atom": 110}]}, {"point": "saddle 1", "what": "Between the two ends of its descents, Si2–F6 forms.", "unstable_mode_per_cm": "118i", "that_mode_mostly_changes": ["Si2–F6"], "free_energy_at_25_C_kJ_per_mol": {"ωB97M-V": 62.1, "PBE0-D3(BJ)": 63.5, "r²SCAN-D4": 57.3, "LC-ωPBE-D3(BJ)": 65.7, "ωB97M-V in C-PCM": 52.2}, "energy_without_thermal_terms_by_ωB97M-V_kJ_per_mol": -14.4, "centre": "Si2", "centre's_charge": 0.7, "centre's_neighbours": [{"atoms": "Si2–Si5", "group": "SiH₃, which leaves", "length_ang": 2.34, "bond_order": 0.95, "charge": 0.38}, {"atoms": "Si2–O1", "group": "OH", "length_ang": 1.695, "bond_order": 0.7, "charge": -0.87, "hydrogen_bonds_accepted": 1, "angle_from_the_leaving_atom": 117}, {"atoms": "Si2–Si3", "group": "SiH₃", "length_ang": 2.342, "bond_order": 0.94, "charge": 0.34, "angle_from_the_leaving_atom": 116}, {"atoms": "Si2–As4", "group": "AsH₂", "length_ang": 2.437, "bond_order": 0.86, "charge": -0.17, "angle_from_the_leaving_atom": 103}, {"atoms": "Si2–F6", "group": "F", "length_ang": 2.3, "bond_order": 0.15, "charge": -0.71, "hydrogen_bonds_accepted": 1, "angle_from_the_leaving_atom": 76}]}, {"point": "intermediate 1", "what": "an adduct", "molecules": "AsSi₃H₉OF⁻ + HF + 3 H₂O", "free_energy_at_25_C_kJ_per_mol": {"ωB97M-V": 41.6, "PBE0-D3(BJ)": 41.9, "r²SCAN-D4": 36.0, "LC-ωPBE-D3(BJ)": 48.4, "ωB97M-V in C-PCM": 35.0}, "energy_without_thermal_terms_by_ωB97M-V_kJ_per_mol": -36.8, "centre": "Si2", "centre's_charge": 0.88, "centre's_neighbours": [{"atoms": "Si2–Si5", "group": "SiH₃, which leaves", "length_ang": 2.346, "bond_order": 0.93, "charge": 0.34}, {"atoms": "Si2–O1", "group": "OH", "length_ang": 1.714, "bond_order": 0.66, "charge": -0.87, "hydrogen_bonds_accepted": 1, "angle_from_the_leaving_atom": 120}, {"atoms": "Si2–Si3", "group": "SiH₃", "length_ang": 2.352, "bond_order": 0.93, "charge": 0.3, "angle_from_the_leaving_atom": 119}, {"atoms": "Si2–As4", "group": "AsH₂", "length_ang": 2.59, "bond_order": 0.64, "charge": -0.3, "angle_from_the_leaving_atom": 92}, {"atoms": "Si2–F6", "group": "F", "length_ang": 1.795, "bond_order": 0.39, "charge": -0.65, "hydrogen_bonds_accepted": 1, "angle_from_the_leaving_atom": 94}]}, {"point": "saddle 2", "what": "Between the two ends of its descents, Si2–Si5 breaks.", "unstable_mode_per_cm": "130i", "that_mode_mostly_changes": ["Si2–Si5"], "free_energy_at_25_C_kJ_per_mol": {"ωB97M-V": 81.4, "PBE0-D3(BJ)": 83.4, "r²SCAN-D4": 78.4, "LC-ωPBE-D3(BJ)": 103.0, "ωB97M-V in C-PCM": 75.8}, "energy_without_thermal_terms_by_ωB97M-V_kJ_per_mol": 4.4, "centre": "Si2", "centre's_charge": 1.15, "centre's_neighbours": [{"atoms": "Si2–Si5", "group": "SiH₃, which leaves", "length_ang": 3.435, "bond_order": 0.15, "charge": -0.26}, {"atoms": "Si2–O1", "group": "OH", "length_ang": 1.659, "bond_order": 0.75, "charge": -0.89, "hydrogen_bonds_accepted": 1, "angle_from_the_leaving_atom": 89}, {"atoms": "Si2–Si3", "group": "SiH₃", "length_ang": 2.343, "bond_order": 0.93, "charge": 0.33, "angle_from_the_leaving_atom": 72}, {"atoms": "Si2–As4", "group": "AsH₂", "length_ang": 2.382, "bond_order": 0.93, "charge": -0.1, "angle_from_the_leaving_atom": 72}, {"atoms": "Si2–F7", "group": "F", "length_ang": 1.661, "bond_order": 0.55, "charge": -0.61, "hydrogen_bonds_accepted": 0, "angle_from_the_leaving_atom": 172}]}, {"point": "intermediate 2", "what": "an intermediate with the bond broken and a new group on the centre", "molecules": "AsSi₂H₆OF + SiH₃⁻ + HF + 3 H₂O", "free_energy_at_25_C_kJ_per_mol": {"ωB97M-V": 68.2, "PBE0-D3(BJ)": 71.2, "r²SCAN-D4": 60.1, "LC-ωPBE-D3(BJ)": 90.2, "ωB97M-V in C-PCM": 62.3}, "energy_without_thermal_terms_by_ωB97M-V_kJ_per_mol": 6.5, "centre": "Si2", "centre's_charge": 1.2, "centre's_neighbours": [{"atoms": "Si2–Si5", "group": "SiH₃, which leaves", "length_ang": 4.078, "bond_order": 0, "charge": -0.2}, {"atoms": "Si2–O1", "group": "OH", "length_ang": 1.638, "bond_order": 0.81, "charge": -0.91, "hydrogen_bonds_accepted": 1, "angle_from_the_leaving_atom": 46}, {"atoms": "Si2–Si3", "group": "SiH₃", "length_ang": 2.353, "bond_order": 0.92, "charge": 0.31, "angle_from_the_leaving_atom": 69}, {"atoms": "Si2–As4", "group": "AsH₂", "length_ang": 2.37, "bond_order": 0.95, "charge": -0.08, "angle_from_the_leaving_atom": 145}, {"atoms": "Si2–F7", "group": "F", "length_ang": 1.645, "bond_order": 0.58, "charge": -0.6, "hydrogen_bonds_accepted": 0, "angle_from_the_leaving_atom": 106}]}, {"point": "saddle 3", "what": "Between the two ends of its descents, H11 moves from O1 to Si5, H20 moves from F6 to O9 and H23 moves from O9 to O1.", "unstable_mode_per_cm": "366i", "that_mode_mostly_changes": ["Si5–H11", "O1–H11"], "free_energy_at_25_C_kJ_per_mol": {"ωB97M-V": 65.0, "PBE0-D3(BJ)": 66.3, "r²SCAN-D4": 53.1, "LC-ωPBE-D3(BJ)": 85.3, "ωB97M-V in C-PCM": 59.0}, "energy_without_thermal_terms_by_ωB97M-V_kJ_per_mol": 9.5, "note": "By ωB97M-V, with the thermal terms, it lies under a neighbouring minimum, and so is no barrier from that side.", "centre": "Si2", "centre's_charge": 1.2, "centre's_neighbours": [{"atoms": "Si2–Si5", "group": "SiH₃, which leaves", "length_ang": 4.052, "bond_order": 0, "charge": -0.14}, {"atoms": "Si2–O1", "group": "OH", "length_ang": 1.63, "bond_order": 0.83, "charge": -0.93, "hydrogen_bonds_accepted": 1, "angle_from_the_leaving_atom": 44}, {"atoms": "Si2–Si3", "group": "SiH₃", "length_ang": 2.353, "bond_order": 0.92, "charge": 0.3, "angle_from_the_leaving_atom": 70}, {"atoms": "Si2–As4", "group": "AsH₂", "length_ang": 2.373, "bond_order": 0.94, "charge": -0.09, "angle_from_the_leaving_atom": 143}, {"atoms": "Si2–F7", "group": "F", "length_ang": 1.646, "bond_order": 0.58, "charge": -0.6, "hydrogen_bonds_accepted": 0, "angle_from_the_leaving_atom": 108}], "other_changing_bonds": [{"atoms": "O1–H11", "length_ang": 1.123, "bond_order": 0.51}, {"atoms": "Si5–H11", "length_ang": 1.982, "bond_order": 0.39}, {"atoms": "F6–H20", "length_ang": 1.066, "bond_order": 0.49}, {"atoms": "O9–H20", "length_ang": 1.311, "bond_order": 0.34}]}, {"point": "the products' complex", "molecules": "AsSi₂H₆OF₂⁻ + SiH₄ + 3 H₂O", "free_energy_at_25_C_kJ_per_mol": {"ωB97M-V": -89.3, "PBE0-D3(BJ)": -56.3, "r²SCAN-D4": -78.5, "LC-ωPBE-D3(BJ)": -67.6, "ωB97M-V in C-PCM": -92.9}, "energy_without_thermal_terms_by_ωB97M-V_kJ_per_mol": -159.1, "centre": "Si2", "centre's_charge": 1.27, "centre's_neighbours": [{"atoms": "Si2–Si5", "group": "SiH₄, which leaves", "length_ang": 4.346, "bond_order": 0, "charge": 0.57}, {"atoms": "Si2–O1", "group": "OH", "length_ang": 1.702, "bond_order": 0.67, "charge": -0.87, "hydrogen_bonds_accepted": 1}, {"atoms": "Si2–Si3", "group": "SiH₃", "length_ang": 2.353, "bond_order": 0.9, "charge": 0.3}, {"atoms": "Si2–As4", "group": "AsH₂", "length_ang": 2.4, "bond_order": 0.87, "charge": -0.16}, {"atoms": "Si2–F6", "group": "F", "length_ang": 1.762, "bond_order": 0.44, "charge": -0.66, "hydrogen_bonds_accepted": 0}, {"atoms": "Si2–F7", "group": "F", "length_ang": 1.765, "bond_order": 0.43, "charge": -0.64, "hydrogen_bonds_accepted": 1}]}], "barrier": {"at_25_C_kJ_per_mol": {"ωB97M-V": 81.4, "PBE0-D3(BJ)": 83.4, "r²SCAN-D4": 78.4, "LC-ωPBE-D3(BJ)": 103.0, "ωB97M-V in C-PCM": 75.8}, "range_over_the_methods_kJ_per_mol": 27.2, "that_range_as_percent_of_ωB97M-V's_barrier": 33, "by_ωB97M-V_it_runs": "from the separate reactants to saddle 2", "its_parts_by_ωB97M-V_kJ_per_mol": {"energy_in_a_vacuum": -81.1, "the_continuum": 85.5, "zero_point_energy": 10.4, "thermal_enthalpy": -7.4, "minus_T_times_entropy": 74.0}, "the_same_rise_by_the_structures'_B3LYP-D4_kJ_per_mol": 103.7}, "rates": [{"celsius": 25, "barrier_by_ωB97M-V_kJ_per_mol": 81.4, "log10_of_the_rate_per_second_with_1_mol_per_L_of_etchant": {"ωB97M-V": -1.5, "PBE0-D3(BJ)": -1.8, "r²SCAN-D4": -0.9, "LC-ωPBE-D3(BJ)": -5.2, "ωB97M-V in C-PCM": -0.5}, "log10_of_the_dilute_rate_constant_from_the_separate_reactants_by_ωB97M-V_L_per_mol_s": -1.5}, {"celsius": 80, "barrier_by_ωB97M-V_kJ_per_mol": 94.2, "log10_of_the_rate_per_second_with_1_mol_per_L_of_etchant": {"ωB97M-V": -1.1, "PBE0-D3(BJ)": -1.4, "r²SCAN-D4": -0.6, "LC-ωPBE-D3(BJ)": -4.3, "ωB97M-V in C-PCM": -0.2}}], "net_reaction": {"about": "That bond's reaction with the neutral reagent, between separate molecules in the continuum with no explicit water, each at 1 mol/L but for water, which is pure. Against eight measured equilibria, ωB97M-V's net reactions are 28 kJ/mol (109%) too favourable for the four in which HF replaces a borate's OH, and 6 (47%) off on average for the rest. Against the NBS tables (Wagman et al., J. Phys. Chem. Ref. Data 11, Suppl. 2, 1982), ωB97M-V in SMD hydrates a lone HF 14 kJ/mol (43%) too weakly, and a water 4 kJ/mol (16%) too strongly, which by itself makes the side with HF too high.", "smiles": "F + O[Si]([SiH3])([SiH3])[AsH2] >> O[Si](F)([SiH3])[AsH2] + [SiH4]", "free_energy_at_25_C_kJ_per_mol": {"ωB97M-V": -140.8, "PBE0-D3(BJ)": -115.4, "r²SCAN-D4": -134.1, "LC-ωPBE-D3(BJ)": -123.8, "CCSD(T)": -133.2, "ωB97M-V in C-PCM": -141.6}, "energy_without_thermal_terms_by_ωB97M-V_kJ_per_mol": -134.0}, "starts_in_the_search": 8629, "series": ["Si(SiH₃)(OH)R–SiH₃, in which what changes is the group R on the centre", "Si(AsH₂)(SiH₃)(OH)–SiH₃ with each etchant"], "structures_ang": {"the separate cluster": ["O -0.604 0.955 -1.880", "Si -0.245 0.075 -0.496", "Si -0.533 1.563 1.290", "Si 1.954 -0.762 -0.576", "As -1.723 -1.800 -0.321", "H -0.540 0.503 -2.735", "H 0.369 2.744 1.198", "H -0.238 0.842 2.557", "H -1.940 2.046 1.335", "H 2.278 -1.454 0.701", "H 2.108 -1.738 -1.690", "H 2.938 0.335 -0.781", "H -1.033 -2.283 0.953", "H -2.791 -1.025 0.446"], "the reactants' complex": ["O -0.555 0.311 -0.866", "Si 0.488 1.357 -0.088", "Si 2.039 2.062 -1.701", "As 1.703 0.207 1.628", "Si -0.679 3.166 0.852", "F -2.463 -0.799 0.488", "F -1.424 -2.155 2.037", "O 0.824 -3.155 0.840", "O -2.537 -2.650 -1.568", "O 0.271 -2.226 -1.747", "H -1.312 -0.073 -0.342", "H 2.859 0.918 -2.183", "H 2.948 3.076 -1.104", "H 1.354 2.672 -2.872", "H 0.719 0.566 2.738", "H 2.584 1.425 1.891", "H -1.437 3.950 -0.163", "H -1.644 2.674 1.873", "H 0.287 4.078 1.522", "H -1.911 -1.524 1.337", "H 0.012 -2.842 1.297", "H 1.501 -2.514 1.116", "H -2.646 -2.001 -0.842", "H -1.570 -2.618 -1.738", "H 0.510 -2.614 -0.873", "H 0.079 -1.288 -1.532"], "saddle 1": ["O 0.047 -1.284 -1.309", "Si 0.929 0.142 -1.063", "Si 0.904 1.095 1.076", "As 3.117 -0.931 -1.101", "Si 1.045 1.649 -2.850", "F -1.224 0.927 -1.258", "F -3.758 2.052 1.755", "O -1.642 -1.516 2.247", "O -2.884 0.192 0.511", "O 0.182 -3.002 0.826", "H -0.892 -1.055 -1.424", "H 2.034 2.067 1.140", "H -0.331 1.824 1.474", "H 1.167 0.057 2.112", "H 3.859 0.344 -0.710", "H 3.070 -1.446 0.338", "H 2.429 1.783 -3.391", "H 0.184 1.187 -3.973", "H 0.605 3.013 -2.454", "H -3.368 1.257 1.224", "H -0.951 -2.059 1.790", "H -2.216 0.499 -0.184", "H -2.398 -0.422 1.119", "H -1.161 -1.016 2.923", "H 0.169 -2.448 0.009", "H 1.083 -2.908 1.170"], "intermediate 1": ["O -0.865 0.641 -1.144", "Si -1.162 -0.260 0.283", "Si 0.549 -1.537 1.272", "As -0.210 1.806 1.523", "Si -3.218 -0.079 1.398", "F -1.712 -1.626 -0.743", "F 2.393 -1.150 -2.431", "O 0.125 -2.781 -2.477", "O 2.943 2.059 0.356", "O 1.712 1.064 -1.855", "H -1.181 0.185 -1.940", "H 0.453 -3.014 1.082", "H 1.880 -1.121 0.748", "H 0.570 -1.283 2.741", "H -0.737 1.545 2.930", "H -1.310 2.809 1.186", "H -4.244 -1.103 1.036", "H -3.840 1.253 1.149", "H -2.997 -0.192 2.867", "H 2.115 -0.175 -2.161", "H 0.905 -2.193 -2.435", "H -0.528 -2.380 -1.870", "H 2.115 2.154 0.882", "H 3.266 2.966 0.238", "H 0.767 0.985 -1.560", "H 2.210 1.428 -1.076"], "saddle 2": ["O 1.766 -0.037 0.056", "Si 1.219 0.798 -1.269", "Si 0.549 -0.531 -3.078", "As -0.120 2.658 -0.618", "Si -1.947 -0.362 -0.614", "F -0.259 -2.359 3.059", "F 2.647 1.494 -1.756", "O 0.616 -2.423 0.442", "O -0.946 -0.066 2.959", "O 1.311 1.272 2.448", "H 1.383 -0.938 0.245", "H 1.557 -0.435 -4.182", "H -0.744 -0.063 -3.635", "H 0.455 -1.966 -2.709", "H -0.870 2.670 -1.945", "H 0.890 3.706 -1.094", "H -2.477 0.106 0.746", "H -2.802 -1.625 -0.696", "H -2.834 0.529 -1.466", "H -0.566 -1.366 3.030", "H 0.332 -2.493 1.378", "H -0.176 -2.081 -0.025", "H -0.122 0.478 2.789", "H -1.494 0.039 2.154", "H 1.560 0.822 1.605", "H 1.073 2.173 2.177"], "intermediate 2": ["O -0.384 1.235 0.636", "Si 0.608 1.649 -0.599", "Si -0.571 1.988 -2.606", "As 2.395 0.093 -0.673", "Si -3.373 2.134 0.139", "F -0.610 -2.848 0.375", "F 1.314 3.088 -0.229", "O 1.980 -3.734 0.607", "O -0.237 -1.106 1.950", "O 2.364 -1.700 2.435", "H -1.409 1.526 0.523", "H 0.407 2.223 -3.704", "H -1.492 3.153 -2.546", "H -1.351 0.765 -2.928", "H 2.856 0.594 -2.039", "H 1.493 -0.981 -1.270", "H -3.630 3.620 -0.062", "H -4.484 1.850 1.140", "H -4.068 1.621 -1.114", "H -0.471 -2.054 1.066", "H 1.030 -3.541 0.455", "H 1.999 -4.628 0.982", "H -0.285 -0.225 1.490", "H 0.718 -1.230 2.205", "H 2.333 -2.467 1.812", "H 2.869 -1.025 1.953"], "saddle 3": ["O -0.352 1.306 0.653", "Si 0.638 1.694 -0.582", "Si -0.530 1.981 -2.605", "As 2.434 0.145 -0.656", "Si -3.332 2.022 0.160", "F -0.700 -2.747 0.403", "F 1.347 3.143 -0.249", "O 1.853 -3.735 0.571", "O -0.220 -1.019 1.962", "O 2.367 -1.722 2.390", "H -1.437 1.564 0.516", "H 0.444 2.254 -3.697", "H -1.506 3.102 -2.562", "H -1.253 0.724 -2.931", "H 2.868 0.606 -2.045", "H 1.524 -0.949 -1.202", "H -3.675 3.483 -0.068", "H -4.397 1.679 1.186", "H -3.979 1.425 -1.077", "H -0.511 -1.955 1.091", "H 0.908 -3.500 0.441", "H 1.841 -4.629 0.946", "H -0.252 -0.137 1.498", "H 0.735 -1.179 2.192", "H 2.288 -2.486 1.767", "H 2.896 -1.071 1.900"], "the products' complex": ["O -0.148 -1.447 0.716", "Si 0.905 -0.871 -0.491", "Si 2.544 -2.310 -1.373", "As 0.624 1.398 -1.221", "Si -3.264 -0.088 -1.434", "F -0.216 -1.434 -1.729", "F 1.961 -0.310 0.808", "O -0.707 2.703 1.749", "O 2.015 2.032 2.282", "O -1.215 0.151 2.650", "H -0.694 0.016 3.455", "H 2.083 -3.731 -1.349", "H 2.807 -1.984 -2.805", "H 3.860 -2.271 -0.673", "H 0.584 1.114 -2.716", "H 2.103 1.756 -1.218", "H -2.605 0.364 -2.682", "H -3.331 -1.569 -1.399", "H -4.649 0.452 -1.398", "H -0.915 -1.905 0.341", "H 1.104 2.371 2.144", "H -0.600 2.591 0.787", "H 2.025 1.199 1.770", "H -2.524 0.413 -0.255", "H -0.795 -0.436 1.973", "H -0.954 1.799 2.068"]}, "run_times": ["search by a learned potential (OrbMol-v2) plus a model of solvation (26 atoms): 593 s on 32 vCPUs (Intel Xeon).", "convergence of saddles, with the descents to their ends, by B3LYP-D4 in C-PCM water, in PySCF, 4 runs (26 atoms): 574 to 1,150 s each on 8 vCPUs (AMD EPYC).", "relaxation of the lowest candidates by B3LYP-D4 in C-PCM water, in PySCF, 5 runs (26 atoms): 48 to 1,362 s each on 8 vCPUs (AMD EPYC, Intel Xeon).", "vibrations by B3LYP-D4 in C-PCM water, in PySCF, 8 runs (14 to 26 atoms): 140 to 1,249 s each on 16 vCPUs (AMD EPYC, Intel Xeon).", "search by a learned potential (OrbMol-v2) plus a model of solvation, 3 runs (11 to 14 atoms): 17 to 333 s each on 16 vCPUs (AMD EPYC).", "relaxation of the lowest candidates by B3LYP-D4 in C-PCM water, in PySCF, 5 runs (2 to 14 atoms): 12 to 139 s each on 4 vCPUs (AMD EPYC).", "vibrations by B3LYP-D4 in C-PCM water, in PySCF, 4 runs (2 to 12 atoms): 7 to 224 s each on 4 vCPUs (AMD EPYC).", "search by a learned potential (OrbMol-v2) plus a model of solvation, 2 runs (2 to 5 atoms): 11 to 16 s each on 4 vCPUs (AMD EPYC).", "def2-TZVPD single points in PySCF, in four functionals in SMD water, and in ωB97M-V also in C-PCM and a vacuum, 12 runs (2 to 26 atoms): 11 to 1,005 s each on 4 vCPUs (AMD EPYC, Intel Xeon)."]}